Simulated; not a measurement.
{"property": "hyperfine couplings of a paramagnetic defect, as ESR and ENDOR would see them", "host": "monoclinic HfO₂", "formula": "HfO2", "defect": "Sn on a site of Hf next to a vacancy of O", "symbol": "Sn_Hf–v_O", "charge": -1, "spin_S": "1/2", "lies_on": "site 2 of O's 2 kinds (3 Hf at a mean 2.08 Å in the crystal)", "method": "Every coupling is calculated by DFT, and not measured, in the plane-wave PAW program VASP 6.6.1 (a patched build), with the tensors as in Szász, Hornos, Marsman and Gali (Phys. Rev. B 88, 075202). Each is under its method's name: the screened hybrid HSE06; DD-PBE0, an unscreened hybrid with a share of 1/ε∞ = 0.22 of exact exchange (with ε∞ from r²SCAN in our DFT code); the meta-GGA r²SCAN; or the GGA PBEsol. With less exact exchange a trapped carrier tends to spread further. The cell has 144 sites, on r²SCAN's lattice from our DFT code, with the Γ point alone, a cutoff of 400 eV and the PAW files Hf_sv, O and Sn_d_GW. The starting structure and the spin came from an earlier search over sites, shapes and spins, in r²SCAN and HSE06 in our DFT code. HSE06 relaxed it at that spin, aiming at forces under 0.05 eV/Å. Each method was then made self-consistent at that one structure and spin, from HSE06's orbitals. The contact term includes VASP's perturbative term for the core's polarisation at O, which VASP finds with a GGA's potential in every method. It leaves out the frozen core's polarisation at Hf and Sn. No quadrupole coupling is given for Hf, as the field gradient there depends too much on the PAW file or on spin–orbit coupling. The calculation is scalar-relativistic, with no spin–orbit coupling, and so has no g shift and no orbital term. It has no vibrations either. Nuclear spins, moments and abundances are from EasySpin's table, after Stone (IAEA INDC(NDS)-0658 and 0650).", "lab_check": "For nuclei other than transition-metal guests' own, the method passed its check against 73 measured couplings of 45 centres: HSE06's median error in a coupling's size was 7%, with 65 within 30%. DD-PBE0's was 7%, r²SCAN's 10% and PBEsol's 19%. HSE06's median error in 16 measured quadrupole couplings' sizes was 8%, and 58 of 71 centres had the point group of their source's model. Signs weren't checked, and many of the measured values were read from abstracts or from others' tables. Another 8 measured centres have no finished calculation.", "known_error": "In tests in HSE06 on a few centres, the largest coupling of the atom with the most spin changed by up to 7% in a cell twice as large (5 centres, in SiC, AlN, Si₃N₄ and HfO₂), by up to 3% with a higher cutoff and finer grids (9 centres), and by under 1% when relaxed further (10). In the first two of those tests, weaker couplings changed by up to 11% and 6%. All of those were at the Γ point. For five more centres in smaller cells of InGaZnO₄, In₂O₃ and ZnO, three of them at a mean-value point, the higher cutoff and finer grids changed none by over 4%. In narrower gaps the spin reaches further, and the errors are larger: for Se⁺ in Si, in PBEsol, 512 sites on a mesh changed the nearest Si's coupling by about 20%, and a weaker one by over a factor of two. Each PAW file was tested on a few small radicals or free ions, against all-electron X2C in PySCF in the same functional, with the coupling's operator by our own code. Each isotope below has VASP's error in a for the worst test with s-like spin, and for the worst with pure p or d spin, whose a comes from polarisation alone, where there was such a test. Those errors are percentages of the all-electron HSE06 value, and a positive one lies on the side away from zero. With p or d spin, much of r²SCAN's and PBEsol's difference from HSE06 in a is this error in the core's treatment, so b and the atoms' spins compare the functionals more fairly. The field gradients weren't tested in that way. Quadrupole couplings of B, Zn, Ga, Ge and In may be somewhat off. Searching 61 defects again, with three times the random moves, found a lower state at 7 of their 183 stable charges (4%).", "definitions": "Couplings are for H = S·A·I, with the state's whole spin S, and include the sign of the isotope's magnetic moment. The isotropic part a is the contact term. The axial part b is half of the dipolar principal value of largest size, so an axial tensor has a + 2b along its axis and a − b across it. At g = 2, 28.0 MHz splits a line by 1 mT. Vzz is the electric field gradient's principal value of largest size, and η is |Vxx − Vyy|/|Vzz|. In the methods other than HSE06, b and Vzz are from the principal values whose axes lie nearest to HSE06's. An atom's spin is the net spin, in electrons, of all the space that is nearer to it than to any other atom, so a vacancy's is shared among its neighbours. The parts by angular momentum are those within its PAW sphere, which misses much of a diffuse orbital and can take in some of a neighbour's. Places are in Å from the defect's middle. They and the axes are in the Cartesian frame of the primitive cell below. A small v is a vacancy.", "structure_in_HSE06": {"in_words": "One Sn lies 0.62 Å from a 7-fold site of Hf, with 4 O at 2.12 to 2.53 Å. A 3-fold site of O is empty, 1.44 Å from the Sn.", "atoms_as_element_x_y_z_spin": ["Sn -0.59 0.40 -0.12 0.38", "Hf 1.80 -1.97 -0.61 0.10", "O 0.08 2.27 -0.89 0.04", "O -0.32 1.33 1.84 0.01", "Hf 1.39 0.28 2.14 0.13", "O 2.78 -0.88 1.02 0.05", "O -1.89 -0.92 -1.71 0.06", "O -2.32 -0.99 1.09 0.03", "O 0.99 -1.22 -2.42 0.00", "O 0.18 -1.27 2.69 0.01", "O 0.02 -2.92 -0.81 0.00", "O -2.35 1.82 -1.92 0.03", "O -2.83 1.88 0.96 0.03", "O 2.40 1.80 0.84 0.02"]}, "spin_on_all_atoms_by_element": {"HSE06": {"Hf": 0.28, "O": 0.34, "Sn": 0.38}, "DD-PBE0": {"Hf": 0.28, "O": 0.35, "Sn": 0.38}, "r²SCAN": {"Hf": 0.29, "O": 0.34, "Sn": 0.37}, "PBEsol": {"Hf": 0.3, "O": 0.36, "Sn": 0.35}}, "isotopes": {"¹¹⁹Sn": {"I": "1/2", "γ/2π_MHz/T": -15.966, "natural_abundance_percent": 8.59, "tests_on_radicals": {"with s-like spin": {"all_electron_a_in_HSE06_MHz": -4108, "VASP's_error_percent": {"HSE06": -2, "r²SCAN": -3, "PBEsol": 4}}, "with pure p spin": {"all_electron_a_in_HSE06_MHz": -1134, "VASP's_error_percent": {"HSE06": -9, "r²SCAN": -22, "PBEsol": 8}}, "VASP's_error_in_b_in_HSE06_percent": 0}}, "¹⁷⁷Hf": {"I": "7/2", "γ/2π_MHz/T": 1.728, "Q_barn": 3.37, "natural_abundance_percent": 18.6, "tests_on_radicals": {"with pure d spin": "none", "with s-like spin": {"all_electron_a_in_HSE06_MHz": 511, "VASP's_error_percent": {"HSE06": 10, "r²SCAN": 10, "PBEsol": 12}}, "VASP's_error_in_b_in_HSE06_percent": -7}}, "¹⁷O": {"I": "5/2", "γ/2π_MHz/T": -5.774, "Q_barn": -0.0256, "natural_abundance_percent": 0.038, "tests_on_radicals": {"with s-like spin": {"all_electron_a_in_HSE06_MHz": -275, "VASP's_error_percent": {"HSE06": 3, "r²SCAN": 15, "PBEsol": 6}}, "with pure p spin": {"all_electron_a_in_HSE06_MHz": -58.8, "VASP's_error_percent": {"HSE06": 5, "r²SCAN": 69, "PBEsol": 19}}, "VASP's_error_in_b_in_HSE06_percent": 2}}}, "about_the_shells": "No symmetry was imposed on the runs. The approximate point group has those of the crystal's operations that keep the nearby atoms within 0.07 Å (0.2 Å in a flexible network, if its bonds match), and the main spins and their couplings within 15%, in HSE06 or on a mesh if one was run. Spins and tensors are averaged over it, since the supercell and its k-point often have less symmetry than the defect. Where they split like nuclei by more than that, the group found is too low. A shell is the nuclei of one element that lie about as far from the defect's middle and whose principal values match within about 5% of the largest, by symmetry or by chance. Its values are their mean, and its place, neighbours and axis are those of one of them. Only the defect's own atoms, those with the most spin and the most strongly coupled are given, and none that lies nearly as close to the defect's image in the next cell. The values are for one frozen structure, whose spin can be gathered on fewer atoms than ESR finds. A real centre that hops or tunnels between like distortions shows their average, and one on another of the host's sites may differ.", "approximate_point_group": "C1", "shells": [{"nucleus": "¹¹⁹Sn", "count": 1, "role": "the defect's own and the one with the most spin in HSE06", "place_Å": "-0.59 0.40 -0.12", "neighbours": "3 O at 2.12 to 2.44 Å", "spin_on_each_atom": {"HSE06": 0.381, "DD-PBE0": 0.377, "r²SCAN": 0.369, "PBEsol": 0.347}, "spin_in_its_sphere_in_HSE06": {"s": 0.206, "p": 0.165, "d": 0.004, "f": 0.002}, "isotropic_a_MHz": {"HSE06": -9557, "DD-PBE0": -9466, "r²SCAN": -9566, "PBEsol": -8311}, "axial_b_MHz": {"HSE06": -307, "DD-PBE0": -305, "r²SCAN": -304, "PBEsol": -291}, "principal_values_in_HSE06_MHz": [-10170, -9265, -9234], "axis_of_b_in_HSE06": "0.95 -0.17 0.27"}, {"nucleus": "¹⁷⁷Hf", "count": 1, "place_Å": "1.80 -1.97 -0.61", "from_the_nearest_atom_with_the_most_spin_Å": 3.4, "neighbours": "6 O at 2.03 to 2.19 Å", "spin_on_each_atom": {"HSE06": 0.1, "DD-PBE0": 0.1, "r²SCAN": 0.102, "PBEsol": 0.099}, "spin_in_its_sphere_in_HSE06": {"s": 0.002, "p": 0.004, "d": 0.042}, "isotropic_a_MHz": {"HSE06": 84.2, "DD-PBE0": 85.2, "r²SCAN": 85.9, "PBEsol": 87.6}, "axial_b_MHz": {"HSE06": 5.79, "DD-PBE0": 5.91, "r²SCAN": 5.61, "PBEsol": 6.02}, "principal_values_in_HSE06_MHz": [95.8, 80.1, 76.8], "axis_of_b_in_HSE06": "-0.66 0.68 0.33"}, {"nucleus": "¹⁷O", "count": 1, "place_Å": "-1.89 -0.92 -1.71", "from_the_nearest_atom_with_the_most_spin_Å": 2.44, "neighbours": "3 Hf at 2.09 to 2.14 Å and 1 Sn at 2.44 Å", "spin_on_each_atom": {"HSE06": 0.058, "DD-PBE0": 0.058, "r²SCAN": 0.056, "PBEsol": 0.054}, "spin_in_its_sphere_in_HSE06": {"s": 0.007, "p": 0.032}, "isotropic_a_MHz": {"HSE06": -63.2, "DD-PBE0": -62.4, "r²SCAN": -62.8, "PBEsol": -52.5}, "core's_part_of_a_in_HSE06_MHz": 4.42, "axial_b_MHz": {"HSE06": -6.63, "DD-PBE0": -6.62, "r²SCAN": -6.53, "PBEsol": -5.89}, "principal_values_in_HSE06_MHz": [-76.5, -56.7, -56.5], "axis_of_b_in_HSE06": "0.43 0.64 0.63", "quadrupole_coupling_eQVzz/h_MHz": {"HSE06": 0.43, "DD-PBE0": 0.42, "r²SCAN": 0.41, "PBEsol": 0.34}, "η_in_HSE06": 0.6}, {"nucleus": "¹⁷⁷Hf", "count": 1, "place_Å": "1.39 0.28 2.14", "from_the_nearest_atom_with_the_most_spin_Å": 3.0, "neighbours": "6 O at 2.03 to 2.24 Å", "spin_on_each_atom": {"HSE06": 0.128, "DD-PBE0": 0.128, "r²SCAN": 0.13, "PBEsol": 0.123}, "spin_in_its_sphere_in_HSE06": {"s": 0.002, "p": 0.005, "d": 0.079}, "isotropic_a_MHz": {"HSE06": 52.1, "DD-PBE0": 51.9, "r²SCAN": 53.3, "PBEsol": 49.6}, "axial_b_MHz": {"HSE06": 7.68, "DD-PBE0": 7.8, "r²SCAN": 7.3, "PBEsol": 7.76}, "principal_values_in_HSE06_MHz": [67.4, 45.9, 42.8], "axis_of_b_in_HSE06": "0.38 0.29 0.88"}, {"nucleus": "¹⁷O", "count": 1, "place_Å": "0.08 2.27 -0.89", "from_the_nearest_atom_with_the_most_spin_Å": 2.12, "neighbours": "2 Hf at 2.00 to 2.09 Å and 1 Sn at 2.12 Å", "spin_on_each_atom": {"HSE06": 0.039, "DD-PBE0": 0.039, "r²SCAN": 0.037, "PBEsol": 0.037}, "spin_in_its_sphere_in_HSE06": {"s": 0.004, "p": 0.023}, "isotropic_a_MHz": {"HSE06": -36.0, "DD-PBE0": -35.5, "r²SCAN": -36.6, "PBEsol": -29.6}, "core's_part_of_a_in_HSE06_MHz": 3.42, "axial_b_MHz": {"HSE06": -5.26, "DD-PBE0": -5.26, "r²SCAN": -5.11, "PBEsol": -4.61}, "principal_values_in_HSE06_MHz": [-46.5, -31.0, -30.4], "axis_of_b_in_HSE06": "0.71 0.68 -0.21", "quadrupole_coupling_eQVzz/h_MHz": {"HSE06": -2.1, "DD-PBE0": -2.09, "r²SCAN": -2.0, "PBEsol": -2.11}, "η_in_HSE06": 0.56}, {"nucleus": "¹⁷O", "count": 1, "place_Å": "-2.32 -0.99 1.09", "from_the_nearest_atom_with_the_most_spin_Å": 2.53, "neighbours": "3 Hf at 2.07 to 2.18 Å", "spin_on_each_atom": {"HSE06": 0.032, "DD-PBE0": 0.032, "r²SCAN": 0.03, "PBEsol": 0.03}, "spin_in_its_sphere_in_HSE06": {"s": 0.003, "p": 0.011}, "isotropic_a_MHz": {"HSE06": -30.7, "DD-PBE0": -30.3, "r²SCAN": -30.9, "PBEsol": -25.7}, "core's_part_of_a_in_HSE06_MHz": 1.46, "axial_b_MHz": {"HSE06": -2.74, "DD-PBE0": -2.74, "r²SCAN": -2.7, "PBEsol": -2.3}, "principal_values_in_HSE06_MHz": [-36.1, -28.1, -27.8], "axis_of_b_in_HSE06": "0.37 0.77 -0.52", "quadrupole_coupling_eQVzz/h_MHz": {"HSE06": -1.17, "DD-PBE0": -1.19, "r²SCAN": -1.26, "PBEsol": -1.29}, "η_in_HSE06": 0.3}, {"nucleus": "¹⁷O", "count": 1, "place_Å": "-2.83 1.88 0.96", "from_the_nearest_atom_with_the_most_spin_Å": 2.89, "neighbours": "3 Hf at 2.07 to 2.15 Å", "spin_on_each_atom": {"HSE06": 0.035, "DD-PBE0": 0.035, "r²SCAN": 0.034, "PBEsol": 0.033}, "spin_in_its_sphere_in_HSE06": {"s": 0.003, "p": 0.011}, "isotropic_a_MHz": {"HSE06": -22.9, "DD-PBE0": -22.7, "r²SCAN": -24.7, "PBEsol": -20.1}, "core's_part_of_a_in_HSE06_MHz": 1.64, "axial_b_MHz": {"HSE06": -2.61, "DD-PBE0": -2.63, "r²SCAN": -2.75, "PBEsol": -2.37}, "principal_values_in_HSE06_MHz": [-28.1, -20.3, -20.2], "axis_of_b_in_HSE06": "0.70 -0.49 -0.52", "quadrupole_coupling_eQVzz/h_MHz": {"HSE06": 0.85, "DD-PBE0": 0.82, "r²SCAN": 0.73, "PBEsol": 0.63}, "η_in_HSE06": 0.37}, {"nucleus": "¹⁷O", "count": 1, "place_Å": "-2.35 1.82 -1.92", "from_the_nearest_atom_with_the_most_spin_Å": 2.89, "neighbours": "3 Hf at 2.08 to 2.14 Å", "spin_on_each_atom": {"HSE06": 0.031, "DD-PBE0": 0.031, "r²SCAN": 0.03, "PBEsol": 0.029}, "spin_in_its_sphere_in_HSE06": {"s": 0.002, "p": 0.01}, "isotropic_a_MHz": {"HSE06": -18.4, "DD-PBE0": -18.1, "r²SCAN": -19.9, "PBEsol": -15.1}, "core's_part_of_a_in_HSE06_MHz": 1.49, "axial_b_MHz": {"HSE06": -2.4, "DD-PBE0": -2.41, "r²SCAN": -2.58, "PBEsol": -2.11}, "principal_values_in_HSE06_MHz": [-23.2, -16.0, -15.9], "axis_of_b_in_HSE06": "0.44 -0.53 0.72", "quadrupole_coupling_eQVzz/h_MHz": {"HSE06": 2.03, "DD-PBE0": 2.0, "r²SCAN": 1.93, "PBEsol": 1.74}, "η_in_HSE06": 0.36}], "agreement_between_methods": {"about": "Each is against HSE06. The overlap is 1 − Σ|s − s′|/Σ(|s| + |s′|) over all atoms, and is 1 where their spins are the same. The counts and the mean are over the shells above that have a principal value of 5 MHz or more in HSE06, and the mean is of the changes' sizes, in the principal value whose axis lies nearest to that of HSE06's largest. DD-PBE0 has nearly HSE06's share of exact exchange in this host, so their agreement is little test.", "DD-PBE0": {"overlap_of_the_atoms'_spins": 1.0, "shells_with_the_same_sign_of_a": "8 of 8", "same_strongest_shell": true, "mean_change_in_the_largest_principal_value_percent": 1}, "r²SCAN": {"overlap_of_the_atoms'_spins": 0.98, "shells_with_the_same_sign_of_a": "8 of 8", "same_strongest_shell": true, "mean_change_in_the_largest_principal_value_percent": 2}, "PBEsol": {"overlap_of_the_atoms'_spins": 0.95, "shells_with_the_same_sign_of_a": "8 of 8", "same_strongest_shell": true, "mean_change_in_the_largest_principal_value_percent": 12}}, "host_crystal": {"space_group": "P2_1/c", "primitive_cell_Å": ["5.1136 0.0000 -0.0068", "0.0000 5.1816 0.0000", "-0.8647 0.0000 5.2237"], "supercell_matrix": [[-1, 2, -1], [1, 2, 1], [2, -1, -1]], "nearest_image_Å": 12.4}, "run_times": ["a rough start in PBEsol or PBEsol+U, an HSE06 relaxation, and the couplings in HSE06 and then in the three other methods, in VASP (143 atoms): 9,175 s on 16 vCPUs (AMD EPYC)."]}